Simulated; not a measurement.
{"formula": "ScHf2Zn", "space_group": "I4/mmm", "property": "optical response and colour of a metal", "method": {"name": "r²SCAN", "program": "dft", "known_error": "In our tests on 21 metals, its reflectance near 633 nm missed the measured one by 4 percentage points in the median, but by 19 to 28 in copper, TiN and AuAl₂, and in an earlier test by 38 in VN."}, "notes": ["The spectrum is that of independent particles, without local fields or spin–orbit coupling. The free electrons' damping isn't calculated, but taken as 0.1 eV. The transitions between bands are smeared by 0.1 eV, and their lifetimes, which would smooth peaks and dips, are left out.", "A reflectance is a flat surface's at normal incidence, and the colour is that of its mirror reflection in daylight. They and ε are means over polarisations. The film is free-standing and has that mean ε, and the sunlight is AM1.5G. The sphere is far smaller than the wavelength, and a value for a range is a mean over photon energy.", "These are the figures of the magnetic order that is given, and can change much with that order. The plasma energy and colour can be far off if the moments are false.", "The lowest plasmon is taken as the first energy at which ε₁ rises through zero with an ε₂ under 2, or under 5 if that zero is sharp. The strongest peak of energy loss can lie far higher. Over 8 eV ε₁ often grazes zero, so the plasmon can be many eV wide, and another zero could have counted. Its energy hasn't been tested against measurement."], "caution": "The crystal's structure or ground state is in some doubt; see the notes after the results.", "values": {"unscreened_plasma_energy_of_free_electrons_eV": 2.64, "least_unscreened_plasma_energy_over_polarisations_eV": 1.64, "polarisation_of_plasmon_and_onset": "across c", "lowest_plasmon_eV": 15.17, "interband_onset_eV": null, "reflectance_percent": {"450 nm": 47, "550 nm": 53, "633 nm": 51, "650 nm": 51}, "permittivity_at_633_nm": {"ε1": 0.12, "ε2": 17}, "interband_ε2": {"0.5 eV": 93, "0.75 eV": 51, "1 eV": 38, "1.25 eV": 32, "1.5 eV": 21, "2 eV": 17, "3 eV": 12, "5 eV": 8.6}, "colour_CIELAB": {"L*": 77, "a*": -2, "b*": 5, "C*": 5}, "sunlight_absorbed_by_an_opaque_piece_percent": 42, "daylight_through_a_10_nm_film_percent": 27, "width_of_hyperbolic_range_eV": 0.0, "absorption_of_a_small_sphere_in_water_um2_per_um3": {"400 to 700 nm": 17, "700 to 1350 nm": 5.9}, "mean_interband_ε2_from_800_to_2500_nm": 42}, "structure": {"cell": {"a": 4.531, "c": 15.937}, "sites": [["Sc", "4e", 0, 0, 0.139], ["Hf", "4c", 0, 0.5, 0], ["Hf", "4e", 0, 0, 0.3651], ["Zn", "4d", 0, 0.5, 0.25]], "relaxed_in": "r²SCAN", "starting_structure": "a calculated one from the Alexandria database"}, "ground_state": {"method": "r²SCAN", "program": "dft", "energy_above_hull_meV_per_atom": 68, "magnetic_order": "ferromagnetic", "kind_of_order_is_decided_in_this_method": false}, "notes_on_the_results": {"notes": ["The free electrons' plasma energy is 2.64 eV (3.0 across c and 1.6 along c). The plasmon is given for light polarised across c, where the crystal conducts best. That polarisation's ε₁ first rises through zero at 1.88 eV, but with an ε₂ of 16 that is too damped to count as a plasmon. The lowest zero that is sharp, or has little loss, is the plasmon at 15.17 eV.", "For light polarised across c, the ε₂ of the transitions between bands is already over 1 at 0.3 eV, the lowest energy that is looked at, so no onset is given. A clear window, in which it stays under 1 just above the plasmon, is looked for only where the plasmon lies under 5 eV.", "At 633 nm, by axis, ε is 0.52 + 16i across c and −0.68 + 18i along c. Depending on the polarisation, it reflects 50% across c and 52% along c, a contrast of 3 points by the unrounded values.", "The absorption of a small sphere of it in water has no strong, clear peak between 0.5 and 5 eV, but rises to 59 μm² per μm³ by 5 eV. The sphere's plasmon needs ε₁ near −3.5 and a small ε₂.", "From 0.3 eV, the lowest energy that is looked at, to 1.13 eV, ε₁ is negative for one polarisation and positive for another, and that is the widest of several such stretches. But to count as hyperbolic it has to be larger in size than ε₂ in both, and no such range is 0.05 eV wide. Within that stretch it comes nearest at 0.58 eV, where ε is −39 + 80i across c and 13 + 67i along c.", "The remaining notes are on the crystal's structure and ground state.", "The magnetic order is undecided, since the lowest states are too close to rank with confidence. DFT often gives a metal weak moments that the real one lacks, so this one's may not be real."]}, "run_times": {"this_property": ["r²SCAN single point with independent-particle optics (8 atoms, 512 k-points, 154 bands, k·p interpolation between the k-points, spin-polarised): 4.2 min on 4 vCPUs (Intel Xeon)."]}}